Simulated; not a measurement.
{"formula": "YAgTe2", "space_group": "Amm2", "property": "orbital make-up of the electronic states", "method": {"name": "r²SCAN+rVV10, with Löwdin's projections of the states", "program": "our DFT code", "known_error": "In our tests on 61 crystals, our DFT code and VASP agreed within 0.05 eV on a centre and 1 point on a share nine times in ten, but another choice of orbitals often changes a share by 10 to 60% of itself, and typically moves a centre by 0.1 eV, or by 0.3 for an early metal's d and 0.7 for a metal's p."}, "notes": ["Our DFT code projects the states on free atoms' orbitals, made orthogonal by Löwdin's method, and our own script averages over energy, so counts and shares are approximate.", "A shell's centre is the mean energy of the middle 80% of its filled states, over all its element's atoms, and its marks are the means around their 10% and 90% points. Its count includes its share of the bonds, so a formally empty shell has one too.", "Energies are from the Fermi level, and states are counted down to −12 eV, or −17 for Y 4d, Te 5s and Te 5p. A shell may have gaps between its marks, so its centre is a mean and needn't be a level. Weight in a distant band can pull a mark far out, and the centre too.", "Densities of states are of both spins, and are converged to about 5%, except beside narrow peaks and in dips. Those at the Fermi level are averaged over about 0.1 eV, so beside a steep edge they take in its tail.", "The rest of the states lies in shells that aren't named, such as most elements' outer s, or in no orbital, as between the atoms. Most metals' empty p shells aren't projected on, so their neighbours' counts and shares take in part of that weight.", "The d shell of Y is wide enough to take in part of the neighbours' states, so its weight in the filled states and at the Fermi level can be too high.", "These states are calculated without spin–orbit coupling, which would split Te 5p."], "structure": {"cell": {"a": 4.174, "b": 4.015, "c": 13.348}, "sites": [["Ag", "2a", 0, 0, 0], ["Y", "2b", 0.5, 0, 0.2004], ["Te", "2a", 0, 0, 0.7858], ["Te", "2b", 0.5, 0, 0.5255]], "relaxed_in": "r²SCAN+rVV10", "starting_structure": "a calculated one from the Alexandria database"}, "values": {"filled_shells": {"Ag 4d": {"electrons_per_atom": 9.8, "centre_eV": -4.54, "lower_mark_eV": -5.2, "upper_mark_eV": -3.1}, "Y 4d": {"electrons_per_atom": 2.0, "centre_eV": null, "lower_mark_eV": null, "upper_mark_eV": -0.9}, "Te 5s": {"electrons_per_atom": 1.8, "centre_eV": -11.29, "lower_mark_eV": -11.8, "upper_mark_eV": -9.0}, "Te 5p": {"electrons_per_atom": 4.6, "centre_eV": -2.79, "lower_mark_eV": -5.0, "upper_mark_eV": -1.0}}, "states_at_the_fermi_level_per_eV_per_atom": 0.18, "mean_states_per_eV_per_atom_in_ranges_from_the_fermi_level": {"−1.5 to 0 eV": 0.45, "−0.3 to 0 eV": 0.2, "0 to 0.3 eV": 0.16, "0 to 1.5 eV": 0.26}, "shares_at_the_fermi_level_percent": {"Te 5p": 40, "Y 4d": 30, "Ag 4d": 8, "Te 5s": 1, "the rest": 20}, "states_at_the_fermi_level_per_eV_per_atom_of_its_element": {"Ag 4d": 0.058, "Y 4d": 0.21, "Te 5s": 0.004, "Te 5p": 0.14}}, "ground_state": {"method": "r²SCAN+rVV10", "program": "our DFT code", "energy_above_hull_meV_per_atom": 72, "magnetic_order": "none"}, "notes_on_the_results": {"notes": ["Part of Y 4d lies far down, among the s bands, which pull its lower mark down to −9.0 eV, and can pull its centre too, which comes out at −2.98 eV, so neither is given as a value.", "Within 1.5 eV of the Fermi level the density of states, per eV and atom and averaged over about 0.1 eV, is highest (0.82) at −1.10 eV. Within 1.5 eV of the Fermi level it is lowest (0.16) at +0.10 eV.", "The remaining notes are on the crystal's structure and ground state.", "Another structure of this formula, one from the Materials Project in space group P-42_1m, lies 70 meV per atom below the crystal."]}, "run_times": {"this_property": ["Our DFT code, r²SCAN+rVV10 single point with density of states (4 atoms, 9×9×9 k-mesh, 4,624-point k-mesh for the density of states): 52 s on 16 vCPUs (Intel Xeon)."]}}